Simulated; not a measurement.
{"formula": "Rb4PoO", "space_group": "Cmcm", "property": "spin–orbit splittings at the band edges", "method": {"name": "r²SCAN with spin–orbit coupling", "program": "dft", "known_error": "In our tests on 11 semiconductors with no atom heavier than tellurium, r²SCAN's split-off energies were typically 5% under the measured ones (in Carrier and Wei, arXiv:cond-mat/0403409), while its gaps are usually too narrow, and its spin splittings have had only one test against measurement (Sakano et al., arXiv:1205.3005)."}, "notes": ["The bands, and so the gap, were made self-consistent with spin–orbit coupling, with no atom moved.", "The crystal has an inversion, which with time reversal keeps every level twofold, so no band's spins are split.", "Coordinates of k are in the reciprocal axes of the conventional cell.", "The remaining notes are on the crystal's structure and ground state.", "Nearly all the compounds of Po from which the hull is built are copies of like elements' compounds, so a missing competing phase is likelier than usual."], "caution": "The crystal's structure or ground state is in some doubt; see the notes after the results.", "structure": {"cell": {"a": 5.75, "b": 19.111, "c": 7.939}, "sites": [["Rb", "4a", 0, 0, 0], ["Rb", "4c", 0, 0.4203, 0.25], ["Rb", "8f", 0, 0.1899, 0.5074], ["Po", "4c", 0, 0.6229, 0.25], ["O", "4c", 0, 0.8975, 0.25]], "relaxed_in": "r²SCAN+rVV10", "starting_structure": "a guess, made by putting other elements into another crystal's structure, with its cell estimated from like compounds, by learned potentials and a fit to DFT's volumes"}, "values": {"r²SCAN_gap_without_the_coupling_eV": 1.16, "r²SCAN_gap_with_the_coupling_eV": 1.14, "valence_top_at": "zone-boundary point k = (0, 1, 0)", "conduction_bottom_at": "Γ", "valence_spin_splitting_meV": 0, "valence_spin_splitting_coefficient_α_eV_Å": 0, "conduction_spin_splitting_meV": 0, "conduction_spin_splitting_coefficient_α_eV_Å": 0}, "ground_state": {"method": "r²SCAN+rVV10", "program": "dft", "energy_above_hull_meV_per_atom": 16, "magnetic_order": "none"}, "notes_on_the_results": {"notes": ["Without the coupling, neither edge is a threefold level that lies clear of the other bands, so no split-off energy is given.", "The remaining notes are on the crystal's structure and ground state.", "Spin–orbit coupling narrows the gap in r²SCAN+rVV10 little, if at all. In our tests on such compounds of Pb, Bi or Po, that gap was typically 20 to 30% narrower than HSE06's, which may itself be too wide."]}, "run_times": {"this_property": ["r²SCAN single point, 2 runs (12 atoms): 20 s (24 k-points) and 45 s (120 k-points) on 4 vCPUs (Intel Xeon).", "r²SCAN single point with band energies (12 atoms, 24 k-points, bands at 49 k-points): 25 s on 16 vCPUs (Intel Xeon).", "r²SCAN single point with band energies (12 atoms, 24 k-points, bands at 8 k-points): 25 s on 4 vCPUs (Intel Xeon).", "r²SCAN+SOC single point with band energies (12 atoms, 24 k-points, with a search for the band edges over many further k-points): 6.5 min on 16 vCPUs (Intel Xeon).", "Together these used 1.9 vCPU-hours."]}}